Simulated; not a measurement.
{"formula": "ZnS", "space_group": "P3m1", "property": "surface energy and band edges", "of": {"face": "(1 0 -1 0)", "terminations": ["Zn3S3, with Zn3S3 at 1.10 Å beneath it as cut", "Zn2S2, with Zn3S3 at 1.10 Å beneath it as cut"]}, "method": {"name": "r²SCAN on a slab, with HSE06 for the band edges that are marked so", "program": "dft", "known_error": "In our tests on ten faces, ionisation energies were on average 0.4 eV off in HSE06 and 0.8 in r²SCAN, and up to 1.1 and 1.7 too low (MgO), and seven faces' affinities 0.3 and 0.4 eV off on average, and up to 0.9 and 1.2; the surface energy is untested."}, "notes": ["The band edges are the crystal's own, and leave out the face's states in the gap, which either side may hold.", "The cut breaks 10.5 Zn–S (2.33 Å) bonds per nm², for the two new faces together.", "The slab's two sides differ, so its energy and stress are their means, and any pair of numbers is in the order of the terminations.", "The slab is bare and stoichiometric. A learned potential (PET-OMat) chose its cut and starting positions, from which r²SCAN relaxed it, with its middle held. A reconstruction may have been missed.", "The remaining notes are on the crystal's structure and ground state.", "The gap in r²SCAN is typically 20 to 30% too narrow, by our tests."], "caution": "Some of these results are doubtful; see the notes after them.", "structure": {"cell": {"a": 3.809, "c": 24.933}, "sites": [["Zn", "1a", 0, 0, 0], ["Zn", "1a", 0, 0, 0.2502], ["Zn", "1a", 0, 0, 0.5004], ["Zn", "1b", "1/3", "2/3", 0.125], ["Zn", "1b", "1/3", "2/3", 0.3754], ["Zn", "1b", "1/3", "2/3", 0.7502], ["Zn", "1c", "2/3", "1/3", 0.6252], ["Zn", "1c", "2/3", "1/3", 0.8752], ["S", "1a", 0, 0, 0.0936], ["S", "1a", 0, 0, 0.3439], ["S", "1a", 0, 0, 0.594], ["S", "1b", "1/3", "2/3", 0.2187], ["S", "1b", "1/3", "2/3", 0.4691], ["S", "1b", "1/3", "2/3", 0.8439], ["S", "1c", "2/3", "1/3", 0.7188], ["S", "1c", "2/3", "1/3", 0.9688]], "relaxed_in": "r²SCAN", "starting_structure": "a calculated one from the Materials Project", "slab": {"atoms": 96, "thickness_A": 19.8, "surface_cell": {"a": 3.81, "b": 24.93, "gamma": 90.0}}}, "values": {"mean_surface_energy_J_per_m2": 0.83, "ionisation_energy_eV": [6.53, 6.51], "electron_affinity_eV": [3.8, 3.78], "ionisation_energy_hse06_eV": [6.99, 6.98], "electron_affinity_hse06_eV": [3.59, 3.57], "filled_surface_states_above_valence_top_eV": 2.32, "empty_surface_states_below_conduction_bottom_eV": 0.28, "mean_tensile_surface_stress_averaged_over_directions_N_per_m": -0.1, "outer_atoms_move_out_from_slab_middle_A": [{"Zn": {"least": -0.83, "greatest": -0.41}, "S": 0.19}, {"Zn": {"least": -0.87, "greatest": -0.39}, "S": 0.21}]}, "measured": ["Measured on ZnS (phase not stated): electron affinity 3.82 eV (300 K).", "Measured on ZnS (zincblende, F-43m): electron affinity 3.9 eV.", "Measured on ZnS (phase not stated): electron affinity 4 eV.", "Measured on ZnS (cubic, F-43m): electron affinity 3.9 eV (298 K).", "Measured on ZnS (phase not stated): ionisation energy 7.5 eV.", "Measured on ZnS (phase not stated): ionisation energy 7.5 eV (photothreshold)."], "ground_state": {"method": "r²SCAN", "program": "dft", "energy_above_hull_meV_per_atom": 0, "magnetic_order": "none"}, "notes_on_the_results": {"notes": ["Relaxing moves Zn atoms by up to 1.1 Å, so the values are of a face that has rearranged, and may no longer end as it was cut.", "The slab has a gap of at most 0.2 eV, because its faces have states of their own or charge passes between them. Moments or a larger reconstruction could widen the gap and lower the energy.", "HSE06 was run on a mesh that is coarse for a slab with no gap, so its band edges are less sure.", "Another cut of this face gives 0.79 J/m², as the mean of its two sides."]}, "run_times": {"this_property": ["The learned potential PET-OMat, first guess at the structure, which DFT may not use (16 atoms): 10 s on 4 vCPUs (AMD EPYC).", "The learned potential PET-OMat, screening and relaxations of candidate slabs, 5 runs: from 40 s (at most 128 atoms, 1 face) to 6.7 min (at most 128 atoms, 14 faces) on 16 vCPUs, summing to 12 min.", "r²SCAN relaxation in a fixed cell, 7 runs (cell with vacuum): from 31 s (96 atoms, 3 k-points, 3 steps) to 3.0 min (96 atoms, 20 k-points, 3 steps) on 16 vCPUs (AMD EPYC), summing to 9.0 min.", "r²SCAN single point, 22 runs: from 22 s (96 atoms, 2 k-points, cell with vacuum) to 21 min (144 atoms, 27 k-points, cell with vacuum) on 16 vCPUs, summing to 94 min.", "r²SCAN single point, 5 runs (16 atoms): from 19 s (48 k-points) to 66 s (176 k-points) on 4 vCPUs (AMD EPYC), summing to 2.6 min.", "r²SCAN single point with band energies, 3 runs (cell with vacuum): from 3.5 min (96 atoms, 16 k-points, bands at 15 k-points) to 5.5 min (96 atoms, 45 k-points, bands at 15 k-points) on 16 vCPUs (AMD EPYC), summing to 14 min.", "r²SCAN single point with band energies (16 atoms, 36 k-points, bands at 1 k-point): 10 s on 4 vCPUs (AMD EPYC).", "HSE06 single point, 4 runs: from 18 s (16 atoms, 36 k-points) to 4.4 min (64 atoms, 6 k-points, cell with vacuum) on 16 vCPUs (AMD EPYC), summing to 10 min.", "Together these used 37 vCPU-hours.", "These runs were for 7 cuts of its faces together."]}}